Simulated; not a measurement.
{"formula": "SrZnGe2O6", "space_group": "C2/c", "property": "relaxed structure and formation energy", "method": {"name": "r²SCAN", "program": "dft", "known_error": "On oxides and halides in our tests, it missed measured formation enthalpies by 0.07 eV per atom and volumes by 1% on average. Its competing phases and elements may have used any of our builds. Put on one zero, their energies agreed within 0.13 meV per atom in nine of ten, but about one magnetic run in fifty ended in another state."}, "notes": ["The hull is built from a list of measured and predicted phases of these elements, in the same method. Most of those were relaxed by a learned potential and then loosely by DFT, which in a few left the potential's cell as it was.", "A label such as O1 counts that element's sites, in the structure's order.", "The formation energy is relative to fcc Sr (ferromagnetic in r²SCAN, unlike the real metal; the moments lower that metal by about 8 meV per Sr atom), hcp Zn, diamond Ge and O₂ molecules.", "Our list of phases has no other structure of this formula, so none was compared.", "The gap in r²SCAN is typically 20 to 30% too narrow, by our tests."], "caution": "Some of these results are doubtful; see the notes after them.", "values": {"formation_energy_eV_per_atom": -2.086, "energy_above_hull_meV_per_atom": 67, "cohesive_energy_eV_per_atom": 4.89, "band_gap_eV": 3.5, "gap_is_direct": false, "least_direct_gap_eV": 3.58, "density_g_per_cm3": 4.53, "volume_Å3_per_atom": 14.44, "magnetic_order": "none", "dimensions_of_bonding": 3, "is_polar": false, "nearest_neighbours_Å": {"Ge–O": 1.73, "Zn–O": 1.89, "Sr–O": 2.44}, "neighbours": {"Sr": "6 O (2 at 2.44, 2 at 2.46 and 2 at 2.56 Å) [SrO₆ octahedron, angles 68 to 111°]", "Zn": "4 O (2 at 1.89 and 2 at 2.05 Å) [ZnO₄, with angles of 89, 99, 103 and 149°]", "Ge": "4 O at 1.73 to 1.79 Å [GeO₄ tetrahedron, angles 105 to 114°]", "O1": "1 Ge at 1.73 Å, 1 Zn at 1.89 Å (Ge–O–Zn 129°) and 1 Sr at 2.44 Å", "O2": "1 Ge at 1.75 Å, 1 Zn at 2.05 Å (Ge–O–Zn 129°) and 2 Sr at 2.46 and 2.56 Å", "O3": "2 Ge at 1.77 and 1.79 Å (138° apart)"}, "shortest_distances_of_other_pairs_Å": {"Sr–Zn": 3.13, "Zn–Ge": 3.27, "Ge–Ge": 3.33, "Sr–Ge": 3.65, "Sr–Sr": 3.73}, "lowest_mixture_of_other_formulas": [{"formula": "Sr2ZnGe2O7", "space_group": "P-42_1m", "share_of_atoms": 0.462, "formation_energy_eV_per_atom": -2.393, "structure_is_from": "the Materials Project"}, {"formula": "SrGe4O9", "space_group": "P321", "share_of_atoms": 0.323, "formation_energy_eV_per_atom": -2.076, "structure_is_from": "the Materials Project"}, {"formula": "Zn2GeO4", "space_group": "P4_122", "share_of_atoms": 0.215, "formation_energy_eV_per_atom": -1.753, "structure_is_from": "Alexandria"}], "energy_above_that_mixture_meV_per_atom": 67}, "structure": {"cell": {"a": 10.23, "b": 10.454, "c": 5.773, "beta": 110.64}, "sites": [["Sr", "4e", 0, 0.1131, 0.25], ["Zn", "4e", 0, 0.7703, 0.25], ["Ge", "8f", 0.1912, 0.4209, 0.1859], ["O", "8f", 0.1077, 0.278, 0.077], ["O", "8f", 0.1265, 0.0899, 0.697], ["O", "8f", 0.1441, 0.4628, 0.4464]], "relaxed_in": "r²SCAN", "before_relaxation": {"source": "a calculated one from the Alexandria database", "space_group": "C2/c", "cell": {"a": 10.512, "b": 10.495, "c": 5.87, "beta": 111.19}, "sites": [["Sr", "4e", 0, 0.1156, 0.25], ["Zn", "4e", 0, 0.7694, 0.25], ["Ge", "8f", 0.1955, 0.4208, 0.1833], ["O", "8f", 0.1097, 0.2776, 0.0782], ["O", "8f", 0.1243, 0.0894, 0.6942], ["O", "8f", 0.1481, 0.4634, 0.4414]]}}, "notes_on_the_results": {"notes": ["A learned potential took the relaxation's first steps, and DFT finished it. Its relaxation looked for no distortion of lower symmetry, except any that an order of spins or orbitals brings. A separate calculation of its harmonic phonons, in the same method, gave an imaginary mode. That may mean that the crystal would distort at 0 K. These values are for the structure as given.", "Through its 6 O, Sr shares edges with 2 Sr and 3 Zn, and corners with 6 Ge. Through its 4 O, Zn shares edges with 3 Sr, and corners with 4 Ge. Through its 4 O, Ge shares corners with 3 Sr, 2 Zn and 2 Ge (Ge–O–Ge 138°).", "The Zn₂GeO₄ in the mixture lies 8 meV per atom below a measured form, which is in space group R-3 (COD 9014631).", "No moments survive from a start with parallel spins.", "The band gap is indirect, from a point near k = (0, 0.8, 0) to Γ. The least direct gap lies at Γ. Here k is in the reciprocal axes of the conventional cell."]}, "run_times": {"relaxation_and_ground_state": ["The learned potential PET-MAD, first guess at the structure, which DFT may not use (20 atoms): 11 s on 4 vCPUs (Intel Xeon).", "r²SCAN single point (20 atoms, 36 k-points, spin-polarised): 23 s on 4 vCPUs (AMD EPYC).", "r²SCAN single point (20 atoms, 144 k-points): 12 s on 16 vCPUs (AMD EPYC).", "r²SCAN relaxation (20 atoms, 36 k-points, 5 steps): 10 s on 16 vCPUs (AMD EPYC).", "r²SCAN single point with band energies (20 atoms, 36 k-points, bands at 89 k-points): 12 s on 16 vCPUs (AMD EPYC).", "r²SCAN single point with band energies (20 atoms, 36 k-points, bands at 19 k-points): 26 s on 4 vCPUs (AMD EPYC).", "Together these used 13 vCPU-minutes."]}}